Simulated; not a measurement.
{"formula": "TaNb5W4", "space_group": "P4/mmm", "property": "orbital make-up of the electronic states", "method": {"name": "r²SCAN, with Löwdin's projections of the states", "program": "our DFT code", "known_error": "In our tests on 61 crystals, our DFT code and VASP agreed within 0.05 eV on a centre and 1 point on a share nine times in ten, but another choice of orbitals often changes a share by 10 to 60% of itself, and typically moves a centre by 0.1 eV, or by 0.3 for an early metal's d and 0.7 for a metal's p."}, "notes": ["Our DFT code projects the states on free atoms' orbitals, made orthogonal by Löwdin's method, and our own script averages over energy, so counts and shares are approximate.", "A shell's centre is the mean energy of the middle 80% of its filled states, over all its element's atoms, and its marks are the means around their 10% and 90% points. Its count includes its share of the bonds, so a formally empty shell has one too.", "Energies are from the Fermi level, and states are counted down to −17 eV. A shell may have gaps between its marks, so its centre is a mean and needn't be a level. Weight in a distant band can pull a mark far out, and the centre too.", "Densities of states are of both spins, and are converged to about 5%, except beside narrow peaks and in dips. Those at the Fermi level are averaged over about 0.1 eV, so beside a steep edge they take in its tail.", "The rest of the states lies in shells that aren't named, such as most elements' outer s, or in no orbital, as between the atoms. Most metals' empty p shells aren't projected on, so their neighbours' counts and shares take in part of that weight.", "These states are calculated without spin–orbit coupling, which would split Ta 5d and W 5d."], "values": {"filled_shells": {"Ta 5d": {"electrons_per_atom": 3.9, "centre_eV": -1.66, "lower_mark_eV": -3.6, "upper_mark_eV": -0.3}, "Nb 4d": {"electrons_per_atom": 4.3, "centre_eV": -2.03, "lower_mark_eV": -4.0, "upper_mark_eV": -0.4}, "W 5d": {"electrons_per_atom": 4.9, "centre_eV": -1.97, "lower_mark_eV": -3.8, "upper_mark_eV": -0.5}}, "states_at_the_fermi_level_per_eV_per_atom": 0.84, "mean_states_per_eV_per_atom_in_ranges_from_the_fermi_level": {"−1.5 to 0 eV": 1.3, "−0.3 to 0 eV": 1.02, "0 to 0.3 eV": 0.64, "0 to 1.5 eV": 0.46}, "shares_at_the_fermi_level_percent": {"Nb 4d": 40, "W 5d": 32, "Ta 5d": 12, "the rest": 16}, "states_at_the_fermi_level_per_eV_per_atom_of_its_element": {"Ta 5d": 0.98, "Nb 4d": 0.67, "W 5d": 0.67}}, "structure": {"cell": {"a": 3.238, "c": 16.256}, "sites": [["Ta", "1a", 0, 0, 0], ["Nb", "1d", 0.5, 0.5, 0.5], ["Nb", "2h", 0.5, 0.5, 0.1054], ["Nb", "2h", 0.5, 0.5, 0.3023], ["W", "2g", 0, 0, 0.202], ["W", "2g", 0, 0, 0.4009]], "relaxed_in": "r²SCAN", "starting_structure": "a calculated one from the Alexandria database"}, "ground_state": {"method": "r²SCAN", "program": "our DFT code", "energy_above_hull_meV_per_atom": 35, "magnetic_order": "none"}, "notes_on_the_results": {"notes": ["Within 1.5 eV of the Fermi level the density of states, per eV and atom and averaged over about 0.1 eV, is highest (1.64) at −0.70 eV. It stays above half of that from −2.33 to +0.03 eV, which reaches beyond those 1.5 eV. Within 1.5 eV of the Fermi level it is lowest (0.30) at +0.90 eV."]}, "run_times": {"this_property": ["Our DFT code, r²SCAN single point with density of states (10 atoms, 363 k-points, 1,600-point k-mesh for the density of states): 17 s on 16 vCPUs (AMD EPYC)."]}}